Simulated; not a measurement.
{"formula": "Pb2Te3", "space_group": "C2/c", "property": "large polarons", "method": {"name": "r²SCAN+rVV10, by Fröhlich's model and Feynman's solution of it, from the band masses, the Born charges and the vibrations at Γ, with the response to a field in r²SCAN", "program": "dft", "known_error": "In our tests on six simple semiconductors and halides, the electrons' coupling lay within 20% of the value that follows from measurements in five (listed by Devreese, arXiv:cond-mat/0004497) and was half of it in CuCl (whose measured phonon we took from memory), and holes, edges of d or f bands and compounds of Pb, Bi or Po weren't tested."}, "notes": ["Spin–orbit coupling is left out. Where an edge is made of the levels of Pb or Te, other than s levels, it can change that carrier's mass severalfold, and the other values change with the mass.", "Masses are in electron masses, at the polar phonons' energy from each band edge, and α is the Fröhlich coupling. The model leaves out short-range forces, which can trap a carrier whatever its α.", "Here k is in the reciprocal vectors of the cell that is given.", "The remaining notes are on the crystal's structure and ground state.", "The ground state's two gaps alone don't show whether spin–orbit coupling has inverted the bands.", "Without spin–orbit coupling, the gap in r²SCAN+rVV10 of a compound of Pb, Bi or Po can be far wider than the real one, as it is in PbTe and Bi₂Te₃.", "With spin–orbit coupling a gap in r²SCAN+rVV10 is usually too narrow, unless the bands are inverted, so it needn't be nearer the real one than the gap without."], "caution": "Some of these results are doubtful; see the notes after them.", "structure": {"cell": {"a": 10.851, "b": 6.929, "c": 9.531, "beta": 108.24}, "sites": [["Pb", "8f", 0.1175, 0.1962, 0.1204], ["Te", "4e", 0, 0.8515, 0.25], ["Te", "8f", 0.166, 0.4003, 0.4332]], "relaxed_in": "r²SCAN+rVV10", "starting_structure": "a calculated one from the Alexandria database"}, "values": {"electron_frohlich_coupling": null, "electron_polaron_binding_meV": null, "electron_polaron_mass_m_e": null, "hole_frohlich_coupling": null, "hole_polaron_binding_meV": null, "hole_polaron_mass_m_e": null, "mean_longitudinal_polar_phonon_meV": null}, "ground_state": {"method": "r²SCAN+rVV10", "program": "dft", "energy_above_hull_meV_per_atom": 78, "magnetic_order": "none"}, "notes_on_the_results": {"notes": ["A polar vibration is so soft that the coupling depends on small errors in the forces. The lowest polar one lies at 18 cm⁻¹, and its kinetic energy is 75% Te and 25% Pb. Adding (2.5 meV)² to the square of each vibration's energy changes the coupling by more than our limit of 8%.", "ε∞ is 19.53 and ε₀ is 77.4, and 1/ε∞ − 1/ε₀, as a mean over directions, is 0.0374. The longitudinal polar modes that screen most lie between 8 and 14 meV. Of all this, only ε∞ counts as a value.", "Electrons, at a point near k = (0.9, 0.26, 0.07): the conductivity mass is 0.29, and α uses ⟨√m⟩² = 0.37. Summed over the polar modes, α is 0.81, and with a mean phonon of 12 meV the length √(ħ/2mω) is 29.6 Å. The polaron is bound by 9.7 meV, and its mass is 0.35. With the band's anisotropy, the coupling is taken to add to the polaron's mass as α = 1.07 would in a round band. By direction and band, the masses run from about 0.15 to 2.8 or more, so one mass stands for them only roughly. None of these numbers for the electrons counts as a value, since they rest on that soft vibration, and since in r²SCAN+rVV10 another valley at the zone-boundary point k = (0.5, 0.5, −0.5), or a flat stretch of the band, lies within 0.05 eV of their edge, and the model leaves that out.", "Holes, at a point near k = (0.86, 0.21, 0.13): the conductivity mass is 0.23, and α uses ⟨√m⟩² = 0.32. Summed over the polar modes, α is 0.73, and with a mean phonon of 12 meV the length √(ħ/2mω) is 32.3 Å. The polaron is bound by 8.6 meV, and its mass is 0.27. With the band's anisotropy, the coupling is taken to add to the polaron's mass as α = 1.02 would in a round band. By direction and band, the masses run from about 0.093 to 0.88 or more, so one mass stands for them only roughly. At 0.22 Å⁻¹ from this edge the band is still within 0.05 eV of it, where even the heaviest fitted mass would put it 0.21 eV away. So these carriers are heavier along that way than the model takes them to be, and their values are rough. Another valley at a point near k = (0.54, 0.09, −0.23), 0.11 eV further from the gap, is left out. None of these numbers for the holes counts as a value, since they rest on that soft vibration.", "The lowest vibration at Γ, at 18 cm⁻¹, is too near zero to tell whether the crystal would distort.", "With so narrow a calculated gap, ε∞ and a light band's mass can be far off, and the polarons' values with them."]}, "run_times": {"this_property": ["r²SCAN+rVV10 finite-difference Γ-point phonons with their ground state, 2 runs (10 atoms): 2.0 min (120 k-points) and 10 min (486 k-points) on 16 vCPUs (AMD EPYC).", "r²SCAN DFPT permittivity and Born charges with their ground state (10 atoms, 120 k-points, further k-points of its own for the field's response): 2.4 min on 16 vCPUs (AMD EPYC).", "r²SCAN+rVV10 single point with band energies, 4 runs (10 atoms, 72 k-points): from 10 s (bands at 32 k-points) to 29 s (bands at 393 k-points) on 16 vCPUs (AMD EPYC), summing to 73 s.", "r²SCAN+rVV10 single point with band energies, 6 runs (10 atoms, 72 k-points): from 12 s (bands at 1 k-point) to 16 s (bands at 15 k-points) on 4 vCPUs (AMD EPYC), summing to 80 s.", "Together these used 4.3 vCPU-hours."]}}